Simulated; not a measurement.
{"formula": "Na2CeUS4", "space_group": "P2/m", "property": "refractive index and optical absorption", "method": {"name": "r²SCAN by independent particles, moved to HSE06's gap, without excitons, local fields, phonons or spin–orbit coupling", "program": "dft"}, "notes": ["The remaining notes are on the crystal's structure and ground state.", "r²SCAN leaves the 4f electron of trivalent Ce at the Fermi level, which can make an insulator a metal. A partly filled 4f shell has several states in r²SCAN, and a calculation can end in one that is up to 0.1 eV per atom above the lowest.", "A partly filled 5f shell has several states in r²SCAN, and a calculation can end in one that is up to 0.1 eV per atom above the lowest, with another gap and another ranking of the magnetic orders.", "The ground state's moments on uranium are the spins alone, without the orbital moments that spin–orbit coupling brings. The real moments on uranium, and their order, may be quite different, or they may vanish.", "r²SCAN puts the filled 5f levels of uranium too high and the empty ones too low, so the real gap may be much wider than r²SCAN's.", "r²SCAN can choose the wrong magnetic order, or give one to a crystal that really has none."], "caution": "Some of these results are doubtful; see the notes after them.", "values": {"refractive_index_at_589_nm": null, "onset_of_direct_absorption_at_1_per_μm_eV": null}, "structure": {"cell": {"a": 7.157, "b": 4.127, "c": 7.05, "beta": 109.7}, "sites": [["Na", "1a", 0, 0, 0], ["Na", "1e", 0.5, 0.5, 0], ["Ce", "1f", 0, 0.5, 0.5], ["U", "1g", 0.5, 0, 0.5], ["S", "2m", 0.2496, 0, 0.7355], ["S", "2n", 0.2593, 0.5, 0.2661]], "relaxed_in": "r²SCAN", "starting_structure": "a calculated one from the Alexandria database"}, "ground_state": {"method": "r²SCAN", "program": "dft", "energy_above_hull_meV_per_atom": 0, "magnetic_order": "ferromagnetic", "kind_of_order_is_decided_in_this_method": false}, "notes_on_the_results": {"notes": ["The unshifted direct gap is under 0.15 eV. The dipoles grow as one over that gap, and a shift doesn't shrink them, so the absorption near the edge can be far too high. So none of the figures in these notes is given as a value.", "Optical spectrum by independent particles, in the DFT code with r²SCAN, without excitons, local fields, phonons or spin–orbit coupling. Every transition is moved up by 0.64 eV, which makes the least direct gap 0.72 eV, as in HSE06. The band gap in HSE06 is 0.68 eV, and without phonons nothing is absorbed between the two.", "The transition across r²SCAN's least direct gap, at Γ, is weak: its Kane energy 2|p|²/m is 0.32 eV, as a mean over polarisations. No transition at that point up to 3.0 eV higher has a mean Kane energy of 1 eV.", "Averaged over polarisations, absorption reaches 1 per μm (10⁴ cm⁻¹) at 0.72 eV, which is 0.04 eV above the band gap of 0.68 eV, and 10 per μm at 1.22 eV. At 589 nm (2.10 eV) it is 9.0 per μm.", "Some polarisation reaches 1 per μm at 0.72 eV, and at 1.04 eV all of them do, a spread of 0.32 eV. The first polarisation lies at 11° from b and the last nearly perpendicular to the ab plane, 84° apart.", "Up to 8 eV, the mean ε₂, smoothed by 0.1 eV, has peaks of 6.5 at 1.4 eV and 5.6 at 5.0 eV.", "With the ions held, the mean permittivity is 7.79 in the static limit, for a long-wave index of 2.79 and a birefringence of 0.926. At 589 nm the mean refractive index is 2.10 (2.03 at 30° from b, 2.10 at 29° from a and 2.19 nearly perpendicular to the ab plane), with a birefringence of 0.156. That photon's energy lies above the direct gap, so the index there is the real part of a complex one, and can change fast with the wavelength. The mean index rises by 0.1730 from 656 to 486 nm, for an Abbe number of 6.4, which doesn't count, since the crystal absorbs at or near those wavelengths.", "Sunlight (AM1.5G) offers 61.0 mA/cm² above the band gap of 0.68 eV, of which a film 500 nm thick on a mirror, with no reflection at its front, absorbs 59.0. With only the radiative loss of a perfect absorber with that gap, the film's efficiency would be 22.1%.", "The shift exceeds the gap that it corrects, so the strength of the absorption near the edge is uncertain. In a magnet one shift for all transitions is crude, and those within an ion's own shell, which colour many such crystals, are missing. With uranium, spin–orbit coupling could lower the edge by anything from almost nothing to about 1.2 eV, and no value from this spectrum is corrected for that. If p, d or f levels of uranium form a band edge, spin–orbit coupling mixes them, which can brighten a weak or forbidden transition, though not one that parity forbids, and can shrink the spread between polarisations. r²SCAN misplaces the f levels of Ce and uranium, so the transitions from or to them are unreliable.", "The remaining notes are on the crystal's structure and ground state.", "The magnetic order is undecided, since an order that lay near or below parallel spins in rougher runs has no final run on this structure."], "on_the_method": {"known_error": "Our tests don't cover a spectrum that fails its checks."}}, "run_times": {"this_property": ["HSE06 single point with band energies, 3 runs (8 atoms, 45 k-points, spin-polarised): from 10 min (bands at 8 k-points) to 30 min (bands at 10 k-points) on 16 vCPUs (Intel Xeon), summing to 55 min.", "PBEsol+U single point (8 atoms, 12 k-points, spin-polarised): 62 s on 16 vCPUs (Intel Xeon).", "PBEsol+U single point (8 atoms, 12 k-points, spin-polarised): 12 s on 4 vCPUs (Intel Xeon).", "PBEsol+U search for the lowest filling of the orbitals (8 atoms, 12 k-points, spin-polarised, light settings): 1.9 min on 4 vCPUs (Intel Xeon).", "r²SCAN single point with independent-particle optics, with its SCF unconverged, 2 runs (8 atoms, 432 k-points, 61 empty bands, spin-polarised): 7.8 to 14 min each on 16 vCPUs (Intel Xeon).", "r²SCAN single point with independent-particle optics (8 atoms, 432 k-points, 61 empty bands, k·p interpolation between the k-points, spin-polarised): 20 min on 32 vCPUs (Intel Xeon).", "r²SCAN single point with independent-particle optics (8 atoms, 432 k-points, 1 k-point for the optics, 35 empty bands, spin-polarised): 15 min on 16 vCPUs (Intel Xeon).", "Together these used 36 vCPU-hours."]}}